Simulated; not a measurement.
{"formula": "CsSbH2Cl8", "space_group": "P-1", "property": "point defect", "of": {"defect": "Mo on Sb's site"}, "method": {"name": "DD-RSH-CAM supercell at one k-point, with the atoms held where r²SCAN+rVV10 left them after a search in PBEsol, and corrected for its size", "program": "VASP 6.6.1, with our DFT code for the band gap and the permittivities, and pydefect 0.10.1 for the correction", "known_error": "Seventeen donors' levels were 0.19 eV from measured ones on average, but the six deeper than 0.1 eV were 0.4 off and the worst 1.7."}, "notes": ["Charges from +1 to −3 were calculated, in a supercell of 48 atoms whose images lie 10.8 Å apart. There, at one mean-value k-point, away from Γ, VASP relaxed 22 defect structures with PBEsol, and then, with r²SCAN+rVV10, the best at each charge that the defect held. A relaxation stops, often at its first step in the second functional, once it is predicted to gain under 4 meV more in the first or 8 meV in the second, and that gain is counted. One that runs out of steps may have up to 50 meV left. The size correction (after Kumagai and Oba) uses a static permittivity of 4.1 to 5.5 by axis.", "Where Mo has a partly filled d or f shell, its levels are less sure, since its structures and spins come from semilocal functionals, and a hybrid too can misplace such a shell.", "Each charge's spin was chosen at a k-point that splits degenerate levels, and in PBEsol unless another came close there, so a higher one may be the true one. Only the nearest neighbours are listed, so longer bonds may be left out.", "The remaining notes are on the crystal's structure and ground state.", "The gap of a halide in r²SCAN+rVV10 is typically 25 to 35% too narrow, by our tests."], "caution": "Some of these results are doubtful; see the notes after them.", "values": {"host_band_gap_eV": 5.49, "stable_charges": [1, 0, -1], "transition_levels": [{"charges": "+1/0", "above_valence_band_eV": 1.57, "below_conduction_band_eV": 3.92}, {"charges": "0/-1", "above_valence_band_eV": 3.42, "below_conduction_band_eV": 2.07}]}, "structure": {"cell": {"a": 6.291, "b": 6.366, "c": 8.009, "alpha": 75.46, "beta": 82.4, "gamma": 81.78}, "sites": [["Cs", "1a", 0, 0, 0], ["Sb", "1g", 0, 0.5, 0.5], ["H", "2i", 0.3918, 0.1917, 0.2722], ["Cl", "2i", 0.1089, 0.5453, 0.7629], ["Cl", "2i", 0.2154, 0.1492, 0.5417], ["Cl", "2i", 0.3016, 0.6706, 0.3413], ["Cl", "2i", 0.4527, 0.2182, 0.1073]], "relaxed_in": "r²SCAN+rVV10", "starting_structure": "a calculated one from the Alexandria database"}, "ground_state": {"method": "r²SCAN+rVV10", "program": "our DFT code", "energy_above_hull_meV_per_atom": 10, "magnetic_order": "none"}, "notes_on_the_results": {"notes": ["VASP then ran DD-RSH-CAM on five of the defect's structures and on the perfect cell, with the atoms held. Those are the states that were stable in r²SCAN or might become so, with any other spin that lay lowest in PBEsol but that neither of the two could hold, and the hybrid hasn't tested any other charge. The valence-band top is the perfect cell's highest level, moved by r²SCAN's step from its k-point to the true top, and the gap of 5.5 eV is DD-RSH-CAM's by our DFT code. These values leave out spin–orbit coupling, which hardly changes the ground state's gap. DD-RSH-CAM's share of exact exchange falls from 100% at short range to 35% at long range, which is the inverse of the crystal's electronic permittivity, and is half way between at 0.4 Å.", "As the Fermi level rises through the gap, the defect's charge goes from +1 to 0, then −1. (+1/0) lies 1.57 eV above the valence-band top and 3.92 eV below the conduction-band bottom. (0/−1) lies 3.42 eV above the valence-band top and 2.07 eV below the conduction-band bottom.", "Counting from the valence-band top, the study from r²SCAN+rVV10's energies, in HSE06's gap of 3.4 eV, has (+1/0) at 1.29 eV; (0/−1) at 2.91 eV. That puts (+1/0) 2.11 eV and (0/−1) 0.49 eV below HSE06's conduction-band bottom.", "At a charge of +1, it has 6 Cl at 2.29 to 2.32 Å, where Sb had 6 Cl at 2.38 to 2.41 Å. At a charge of 0, with one unpaired electron and 94% of the atoms' spin on one Mo, it has 6 Cl at 2.31 to 2.37 Å, where Sb had 6 Cl at 2.38 to 2.41 Å. At a charge of −1, with two unpaired electrons and 98% of the atoms' spin on one Mo, it has 6 Cl at 2.36 to 2.43 Å, where Sb had 6 Cl at 2.38 to 2.41 Å.", "In the study in r²SCAN, the last electron at a charge of −1 is bound hardly more deeply, if at all, than one that traps itself in the perfect crystal, which gains 0.70 eV with its self-interaction avoided. So it may belong or pass to the host, and that charge may not be stable."]}, "run_times": {"this_property": ["Our DFT code, r²SCAN DFPT permittivity and Born charges with their ground state (12 atoms, 60 k-points, further k-points of its own for the field's response): 13 s on 16 vCPUs (AMD EPYC).", "Our DFT code, RPA@r²SCAN dielectric matrix at one q-point with its ground state (12 atoms, 2 k-points, 1,275 empty bands, 150 eV screening cutoff): 43 s on 16 vCPUs (Intel Xeon).", "Our DFT code, DD-RSH-CAM single point (12 atoms, 45 k-points): 2.8 min on 16 vCPUs (Intel Xeon).", "Our DFT code, DD-RSH-CAM's screened stand-in single point with band energies (12 atoms, 45 k-points, bands at 6 k-points): 6.4 min on 16 vCPUs (Intel Xeon).", "Our DFT code, r²SCAN single point (12 atoms, 45 k-points): 7 s on 4 vCPUs (AMD EPYC).", "Our DFT code, r²SCAN single point (12 atoms, 144 k-points): 7 s on 16 vCPUs (AMD EPYC).", "Our DFT code, r²SCAN single point with band energies, 2 runs (12 atoms, 45 k-points): 6 s (bands at 145 k-points) and 8 s (bands at 67 k-points) on 16 vCPUs.", "Our DFT code, r²SCAN single point with band energies, 2 runs (12 atoms): 24 s (45 k-points, bands at 30 k-points) and 31 s (75 k-points, bands at 4 k-points) on 4 vCPUs (Intel Xeon).", "Our DFT code, HSE06 single point with band energies (12 atoms, 45 k-points, bands at 6 k-points): 2.8 min on 16 vCPUs (Intel Xeon).", "Our DFT code, r²SCAN DFPT Γ-point phonons, permittivity and Born charges with their ground state (12 atoms, 60 k-points, further k-points of its own for the field's response): 40 s on 16 vCPUs (AMD EPYC).", "pydefect, finite-size charge corrections, 27 runs: 2 to 3 s each on 4 vCPUs (AMD EPYC), summing to 69 s.", "Its runs, timed or not, include those on the perfect crystal, and the semilocal search for the defect's structures."]}}